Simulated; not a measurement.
{"formula": "CsPbYI6", "space_group": "P312", "property": "refractive index and optical absorption", "method": {"name": "r²SCAN+rVV10 by independent particles, moved to HSE06's gap, without excitons, local fields, phonons or spin–orbit coupling", "program": "dft", "known_error": "In our tests on 54 crystals with direct gaps over 1.2 eV, it missed the refractive index measured below the gap by 3% on average, while Abbe numbers were about a quarter too high, and absorption near the edge was often only half the measured."}, "notes": ["If p, d or f levels of Pb and I form a band edge, spin–orbit coupling mixes them, which can shrink the spread between polarisations.", "The onsets share the error of HSE06's gap. In our tests on ten halides of Tl or Pb, HSE06 without spin–orbit coupling missed the measured gap by 0.3 eV on average, either way.", "In our tests on five halides of Tl or Pb, HSE06's gap with the coupling was 0.4 to 1.0 eV narrower than the measured one.", "Coordinates of k are in the reciprocal axes of the conventional cell.", "The remaining notes are on the crystal's structure and ground state.", "The gap of a halide in r²SCAN+rVV10 is typically 25 to 35% too narrow, by our tests.", "With spin–orbit coupling a gap in r²SCAN+rVV10 is usually too narrow, so it needn't be nearer the real one than the gap without."], "caution": "Some of these results are doubtful; see the notes after them.", "structure": {"cell": {"a": 8.143, "c": 7.832}, "sites": [["Cs", "1a", 0, 0, 0], ["Pb", "1d", "1/3", "2/3", 0.5], ["Y", "1f", "2/3", "1/3", 0.5], ["I", "6l", 0.39, 0.0168, 0.732]], "relaxed_in": "r²SCAN+rVV10", "starting_structure": "a calculated one from the Alexandria database"}, "values": {"refractive_index_at_long_wavelengths": 2.01, "electronic_permittivity": 4.03, "refractive_index_at_589_nm": 2.11, "refractive_index_at_589_nm_by_polarisation": {"across c": 2.12, "along c": 2.07}, "birefringence_at_long_wavelengths": 0.04, "birefringence_at_589_nm": 0.058, "abbe_number": 14, "onset_of_direct_absorption_at_1_per_μm_eV": 3.98, "onset_above_band_gap_eV": 0.01, "onset_of_direct_absorption_at_10_per_μm_eV": 4.04, "direct_absorption_at_589_nm_per_μm": 0, "efficiency_of_an_ideal_solar_cell_0.5_μm_thick_by_direct_absorption_percent": 0.0}, "ground_state": {"method": "r²SCAN+rVV10", "program": "dft", "energy_above_hull_meV_per_atom": 45, "magnetic_order": "none"}, "notes_on_the_results": {"notes": ["Every transition is moved up by 0.48 eV, which makes the least direct gap 3.98 eV, as in HSE06. That is also its band gap, to within 0.02 eV.", "The transition across r²SCAN+rVV10's least direct gap, at a point near k = (0.33, 0.33, 0.32), is allowed: its Kane energy 2|p|²/m is 1.95 eV, as a mean over polarisations (2.9 across c and 0.00 along c).", "Some polarisation reaches 1 per μm at 3.98 eV, and at 4.16 eV all of them do, a spread of 0.18 eV. By axis, it is first reached at 3.98 eV across c and 4.16 eV along c.", "Up to 11 eV, the mean ε₂, smoothed by 0.1 eV, has peaks of 4.6 at 4.2 eV, 7.5 at 5.1 eV, 5.1 at 6.4 eV and 3.5 at 9.2 eV.", "Spin–orbit coupling, which is left out, narrows the least direct gap by 0.88 eV, and may move the onsets by as much. A solar cell's efficiency could be far from this one."]}, "run_times": {"this_property": ["HSE06 single point with band energies (9 atoms, 12 k-points, bands at 6 k-points): 49 s on 16 vCPUs (Intel Xeon).", "r²SCAN+rVV10 single point with independent-particle optics (9 atoms, 4×4×4 k-mesh, 146 bands, k·p interpolation between the k-points): 2.3 min on 4 vCPUs (Intel Xeon).", "r²SCAN+rVV10 single point with independent-particle optics (9 atoms, 4×4×4 k-mesh, 1 k-point for the optics, 38 empty bands): 84 s on 4 vCPUs (Intel Xeon).", "Together these used 28 vCPU-minutes."]}}